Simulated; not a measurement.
{"formula": "WO3", "space_group": "P4/nmm", "property": "orbital make-up of the electronic states", "method": {"name": "r²SCAN, with Löwdin's projections of the states", "program": "our DFT code", "known_error": "In our tests on 61 crystals, our DFT code and VASP agreed within 0.05 eV on a centre and 1 point on a share nine times in ten, but another choice of orbitals often changes a share by 10 to 60% of itself, and typically moves a centre by 0.1 eV, or by 0.3 for an early metal's d and 0.7 for a metal's p."}, "notes": ["Our DFT code projects the states on free atoms' orbitals, made orthogonal by Löwdin's method, and our own script averages over energy, so counts and shares are approximate.", "A shell's centre is the mean energy of the middle 80% of its filled states, over all its element's atoms, and its marks are the means around their 10% and 90% points. Its count includes its share of the bonds, so a formally empty shell has one too.", "What a shell has below the lowest energy that is counted, as in the 2s bands of N, O and F, is left out, so its count can be short.", "Energies are from the valence-band top, and states are counted down to −12 eV. A shell may have gaps between its marks, so its centre is a mean and needn't be a level. Weight in a distant band can pull a mark far out, and the centre too.", "The shares of the highest filled and the lowest empty state are means over any states that are degenerate with them. Those within 0.3 eV can differ, since a flatter band nearby can outweigh that state.", "Most metals' empty p shells aren't projected on, so their neighbours' counts and shares take in part of that weight.", "These states are calculated without spin–orbit coupling, which would split W 5d.", "The remaining notes are on the crystal's structure and ground state.", "A real form can lie above another if it is made at high pressure or temperature. DFT can also misrank two forms, as r²SCAN puts rutile above anatase, and hcp Co above bcc."], "caution": "The crystal's structure or ground state is in some doubt; see the notes after the results.", "structure": {"origin_choice": 2, "cell": {"a": 5.301, "c": 3.969}, "sites": [["W", "2c", 0.25, 0.25, 0.0699], ["O", "2c", 0.25, 0.25, 0.5082], ["O", "4d", 0, 0, 0]], "relaxed_in": "r²SCAN", "starting_structure": "a calculated one from the Materials Project"}, "values": {"filled_shells": {"W 5d": {"electrons_per_atom": 3.0, "centre_eV": -4.73, "lower_mark_eV": -6.8, "upper_mark_eV": -3.0}, "O 2p": {"electrons_per_atom": 4.8, "centre_eV": -3.04, "lower_mark_eV": -6.0, "upper_mark_eV": -0.9}}, "shares_within_0.3_eV_of_the_valence_band_top_percent": {"O 2p": 99}, "shares_within_0.3_eV_of_the_conduction_band_bottom_percent": {"W 5d": 93, "O 2p": 6}, "shares_of_the_highest_filled_state_percent": {"O 2p": 100}, "shares_of_the_lowest_empty_state_percent": {"W 5d": 100}}, "ground_state": {"method": "r²SCAN", "program": "our DFT code", "energy_above_hull_meV_per_atom": 10, "magnetic_order": "none"}, "notes_on_the_results": {"notes": ["The remaining notes are on the crystal's structure and ground state.", "The crystal lies 10 meV per atom above another structure of this formula, a measured one (COD 2106293) in space group P-1.", "At its size, the gap in r²SCAN is typically 20 to 40% too narrow, by our tests, and can be under half the real one."]}, "run_times": {"this_property": ["Our DFT code, r²SCAN single point with density of states (8 atoms, 288 k-points, 1,694-point k-mesh for the density of states): 5 s on 16 vCPUs (AMD EPYC)."]}}